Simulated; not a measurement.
{"formula": "Ca2IrPtN", "space_group": "P4/mmm", "property": "Bader charges", "method": {"name": "r²SCAN, with Bader's analysis of the density", "program": "our DFT code", "known_error": "In our tests on over 100 crystals, our DFT code's and VASP's mean charges of an element differed by 0.01 e in the median, and by about 0.3 e at most, in perchlorates, where our DFT code's match a calculation with all the electrons."}, "notes": ["A Bader charge is not an oxidation state: in a salt it's usually smaller, and in an alloy it also counts how the atoms share the space.", "Our own script averages the atoms' charges, and gives any maximum of the density on a bond between two like atoms of a non-metal or metalloid to those atoms.", "Electrons between the atoms, as in an electride, count as an atom's unless the density has a maximum there.", "The values leave out spin–orbit coupling."], "values": {"mean_charges_e": {"Ca": 1.43, "Ir": -0.13, "Pt": -1.39, "N": -1.35}, "mean_basin_volumes_Å3": {"Ca": 12.6, "Ir": 23.6, "Pt": 32.4, "N": 11.5}}, "structure": {"cell": {"a": 5.005, "c": 3.703}, "sites": [["Ca", "2e", 0, 0.5, 0.5], ["Ir", "1a", 0, 0, 0], ["Pt", "1c", 0.5, 0.5, 0], ["N", "1b", 0, 0, 0.5]], "relaxed_in": "r²SCAN", "starting_structure": "a calculated one from the Alexandria database"}, "ground_state": {"method": "r²SCAN", "program": "our DFT code", "energy_above_hull_meV_per_atom": 70, "magnetic_order": "none"}, "run_times": {"this_property": ["Our DFT code, r²SCAN single point with Bader charges (5 atoms, 882 k-points): 12 s on 4 vCPUs (AMD EPYC)."]}}